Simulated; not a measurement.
{"fragment": "Ti(CH3)2", "formula": "TiC2H6", "face": "C49-TiSi₂(021)", "about": "Part of a network of reactions for the thermal atomic layer deposition of TiSi2 on itself. The slab was cut from the crystal at rev-vdW-DF2's lattice (a = 3.537, b = 13.585, c = 3.572 Å), and is 8.6 Å thick, with its lowest 56% of atoms held and Si outermost. In rev-vdW-DF2 it had the lowest surface energy, by only 0.1%, of 34 endings of 9 low-index faces that aren't polar, each in its smallest cell, at chemical potentials midway between those of the film's equilibria with its two neighbouring solids. In rev-vdW-DF2's tests of this slab with Cl, CO and an adatom, a finer k-mesh than the energies' moved an energy of adsorption by up to 0.010 eV (0.7%), a wider cell (where the site was the same) by 0.01 eV (0.8%), and more held layers by 0.04 eV (3.3%), where the percentages are of those energies' mean size. By rev-vdW-DF2's static energies this ending would take up more Si even at the film's Si-poor limit, so a lone fragment here binds to a face that would probably be partly covered. The solid TiSi2 of a cycle's reactions is the usual form, against which this one's static energy is -0.015 eV an atom in rev-vdW-DF2. The film is taken to be this form of the crystal, though it may grow in another, or be amorphous.", "method": "Plane-wave PAW DFT. rev-vdW-DF2 made the structures and vibrations, from starts that learned potentials proposed, and r²SCAN+rVV10, optB88-vdW and RPBE are single points on those structures. optB88-vdW is close kin to rev-vdW-DF2, so their agreement shows little, and RPBE has no dispersion, so it binds large fragments too weakly. A star marks what is adsorbed. Each fragment is alone in its cell on a clean face, where a film that grows is crowded and rough. Energies are electronic, with no zero-point energy unless they say so. The slab is Ti30Si60, with its lowest 50 atoms held, in a cell of 1.36 nm² by 25 Å, with a dipole correction. Its k-mesh is 2×2 shifted for structures and 3×3 for energies, which are extrapolated from a Gaussian smearing of 0.2 eV. Each energy had a search for lower electronic states. rev-vdW-DF2's also tested for a magnet, and the other methods have spin only where it found one. Free molecules and solids were relaxed in rev-vdW-DF2 too, in cells and meshes of their own, and each method has one cutoff for them and the slab. Atoms count as bonded within 1.22 times the sum of their covalent radii plus 0.1 Å, and hollows of different stacking aren't told apart. Wavenumbers are with the slab held still, so by the reduced mass the stretch of a bond to one of its atoms is too low, by up to about half where that atom is much the lighter.", "search": "The learned potential PET-MAD relaxed 112 starts, which were made by docking it at random sites. It then tried 64 changes to the lowest. Another learned potential relaxed 144 more starts. DFT relaxed 3 of the proposed structures.", "known_errors": ["Against 9 binding energies of H, O and small molecules on Ru, Rh and Ir, derived from measurements, the mean absolute error was 0.33 eV (29% of the mean size) in rev-vdW-DF2, 0.49 (43%) in r²SCAN+rVV10, 0.33 (29%) in optB88-vdW and 0.29 (25%) in RPBE. In rev-vdW-DF2, all of them were too strong. RPBE's error is mostly that of NH₃ and two alkanes, which it binds too weakly or not at all. In rev-vdW-DF2, 7 differences between them of over 0.2 eV (0.61 on average) were 25% off, and 100% had the right sign. So rev-vdW-DF2 missed our pass mark (0.2 eV and 25%, with differences under 50% off and 85% right in sign). Trends between faces are barely tested. No measured case had a halogen, a precursor or a large ligand, or was on Mo or a compound.", "In all 26 whole reactions that were checked against tabulated enthalpies (of metal halides, carbonyls and RuO₄), all four methods put the way from the gaseous precursor to the film too far uphill, by a mean 1.6 to 1.9 eV a molecule (47% to 57% of the mean size). Their spread doesn't show this error, and how it's shared among the steps is unknown.", "A random 75 early fragments were searched again, about three times as hard and from another seed. In rev-vdW-DF2 that found a state over 0.1 eV lower (3% of a mean formation energy) in 6 of them, by at most 0.8 eV. The larger ones among them had had about 50 to 65 starts on PET-MAD, where later ones have 112."], "first_starts_that_became_something_else_on_PET-MAD": {"Ti(CH3)* + CH3*": 15}, "formation_energy_eV": {"reaction": "Ti(solid) + 2 CH4(g) → Ti(CH3)2* + H2(g)", "rev-vdW-DF2": 0.03, "r²SCAN+rVV10": -0.18, "optB88-vdW": 0.07, "RPBE": 0.78, "range": "0.96 eV, 362% of their mean size (0.25 eV without RPBE)", "signs": "differ"}, "in_rev-vdW-DF2": {"bonded": "Ti to 4 Si and 2 Ti; C to 1 Si (×2)", "bonds_to_the_slab_Å": {"Ti1–Si(s)": [2.53, 2.54, 2.62, 2.62], "Ti1–Ti(s)": [2.75, 2.81], "C2–Si(s)": [2.03], "C6–Si(s)": [1.96]}, "own_bonds_Å": {"Ti1–C2": 2.26, "C2–H3": 1.11, "C2–H4": 1.1, "C2–H5": 1.12, "C6–H7": 1.1, "C6–H8": 1.1, "C6–H9": 1.13}, "bader_charge_e": -0.2, "bader_charges_e": {"Ti1": 1.05, "C2": -0.71, "H3": 0.02, "H4": 0.09, "H5": -0.0, "C6": -0.64, "H7": 0.05, "H8": 0.03, "H9": -0.09}, "work_function_eV": {"clean": 4.95, "with_it": 4.17}, "d_band_centre_of_the_bonded_atoms_when_clean_eV": 1.01, "largest_move_of_a_slab_atom_Å": 0.31, "poses_and_their_eV_above_it_on_the_structures_mesh": [["Ti to 4 Si and 2 Ti; C to 1 Si (×2)", 0.0], ["Ti to 4 Si and 2 Ti; C to 1 Si", 0.12]], "structure_Å": "Ti1 0.00 0.00 0.61; C2 -2.00 0.21 1.65; H3 -1.54 1.16 2.00; H4 -3.03 0.22 2.02; H5 -1.52 -0.68 2.14; C6 1.55 1.64 2.11; H7 2.56 1.51 2.53; H8 1.05 2.49 2.59; H9 1.01 0.72 2.45; Si(s) -0.33 -0.51 -1.93; Ti(s) -0.53 2.03 -1.16; Ti(s) 2.17 -0.32 -1.14; Si(s) -2.35 0.04 -0.35; Si(s) 0.51 -2.32 -0.26; Si(s) 1.74 1.92 0.17"}, "notes_on_the_results": {"doubts": ["It is 0.12 eV higher in rev-vdW-DF2 in the lowest pose found with no bond past the usual limit."]}, "run_times": ["a search for a fragment's poses with the learned potential PET-MAD (99 atoms): 688 s on 16 vCPUs (Intel Xeon).", "relaxations with a learned potential, and not DFT (99 atoms): 23 s on one shared H100.", "rev-vdW-DF2 relaxation of a slab, 4 runs (90 to 99 atoms): 52 to 510 s each on 16 vCPUs (AMD EPYC, Intel Xeon).", "rev-vdW-DF2 single point on a slab, with a search for lower electronic states, 3 runs (90 to 99 atoms): 31 to 444 s each on 16 vCPUs (AMD EPYC, Intel Xeon).", "r²SCAN+rVV10 single point on a slab, with a search for lower electronic states, 2 runs (90 to 99 atoms): 119 to 611 s each on 16 vCPUs (AMD EPYC, Intel Xeon).", "optB88-vdW single point on a slab, with a search for lower electronic states, 2 runs (90 to 99 atoms): 33 to 75 s each on 16 vCPUs (AMD EPYC).", "RPBE single point on a slab, with a search for lower electronic states, 2 runs (90 to 99 atoms): 41 to 44 s each on 16 vCPUs (AMD EPYC).", "rev-vdW-DF2 force constants of an adsorbate by finite differences in the DFT code, 2 runs (99 atoms): 574 to 948 s each on 16 vCPUs (Intel Xeon)."]}